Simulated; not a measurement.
{"formula": "MgCoGe", "space_group": "Pnma", "property": "orbital make-up of the electronic states", "method": {"name": "r²SCAN, with Löwdin's projections of the states", "program": "our DFT code", "known_error": "In our tests on 61 crystals, our DFT code and VASP agreed within 0.05 eV on a centre and 1 point on a share nine times in ten, but another choice of orbitals often changes a share by 10 to 60% of itself, and typically moves a centre by 0.1 eV, or by 0.3 for an early metal's d and 0.7 for a metal's p."}, "notes": ["Our DFT code projects the states on free atoms' orbitals, made orthogonal by Löwdin's method, and our own script averages over energy, so counts and shares are approximate.", "A shell's centre is the mean energy of the middle 80% of its filled states, over all its element's atoms, and its marks are the means around their 10% and 90% points. Its count includes its share of the bonds, so a formally empty shell has one too.", "Energies are from the Fermi level, and states are counted down to −12 eV, or −17 for Ge 4s and Ge 4p. A shell may have gaps between its marks, so its centre is a mean and needn't be a level. Weight in a distant band can pull a mark far out, and the centre too.", "Densities of states are of both spins, and are converged to about 5%, except beside narrow peaks and in dips. Those at the Fermi level are averaged over about 0.1 eV, so beside a steep edge they take in its tail.", "The rest of the states lies in shells that aren't named, such as most elements' outer s, or in no orbital, as between the atoms. Most metals' empty p shells aren't projected on, so their neighbours' counts and shares take in part of that weight.", "The remaining notes are on the crystal's structure and ground state.", "r²SCAN puts the magnetic metals Cr, Fe and Co too low in energy beside many of their compounds, so one that has been made can seem unstable, most of all where that element is among its competing phases.", "r²SCAN can give a metal moments that are too large, or that the real one lacks, and can choose the wrong order."], "caution": "The crystal's structure or ground state is in some doubt; see the notes after the results.", "structure": {"cell": {"a": 6.536, "b": 3.974, "c": 6.825}, "sites": [["Mg", "4c", 0.0019, 0.25, 0.1802], ["Co", "4c", 0.3561, 0.25, 0.9514], ["Ge", "4c", 0.2088, 0.25, 0.625]], "relaxed_in": "r²SCAN", "starting_structure": "a calculated one from the Open Quantum Materials Database"}, "values": {"filled_shells": {"Co 3d": {"electrons_per_atom": 8.1, "centre_eV": -1.69, "lower_mark_eV": -3.5, "upper_mark_eV": -0.5}, "Ge 4s": {"electrons_per_atom": 1.6, "centre_eV": -9.17, "lower_mark_eV": -10.7, "upper_mark_eV": -4.8}, "Ge 4p": {"electrons_per_atom": 3.6, "centre_eV": -3.46, "lower_mark_eV": -5.5, "upper_mark_eV": -1.1}}, "states_at_the_fermi_level_per_eV_per_atom": 0.37, "mean_states_per_eV_per_atom_in_ranges_from_the_fermi_level": {"−1.5 to 0 eV": 1.07, "−0.3 to 0 eV": 0.7, "0 to 0.3 eV": 0.35, "0 to 1.5 eV": 0.41}, "shares_at_the_fermi_level_percent": {"Co 3d": 63, "Ge 4p": 23, "Ge 4s": 2, "the rest": 11}, "states_at_the_fermi_level_per_eV_per_atom_of_its_element": {"Co 3d": 0.7, "Ge 4s": 0.023, "Ge 4p": 0.26}}, "ground_state": {"method": "r²SCAN", "program": "our DFT code", "energy_above_hull_meV_per_atom": 16, "magnetic_order": "antiferromagnetic"}, "notes_on_the_results": {"notes": ["Within 1.5 eV of the Fermi level the density of states, per eV and atom and averaged over about 0.1 eV, is highest (1.51) at −1.35 eV. It stays above half of that from −1.93 to −0.53 eV, which reaches beyond those 1.5 eV. Within 1.5 eV of the Fermi level it is lowest (0.27) at +0.65 eV.", "The remaining notes are on the crystal's structure and ground state.", "The crystal lies 16 meV per atom above another structure of this formula, one from the Materials Project in space group P4/nmm.", "In its magnetic order, a distortion strains the crystal by up to 0.2%, which is averaged out in the structure that is given."]}, "run_times": {"this_property": ["Our DFT code, r²SCAN single point with density of states (24 atoms, 150 k-points, 10×10×10 k-mesh for the density of states, spin-polarised): 6.3 min on 16 vCPUs (Intel Xeon)."]}}